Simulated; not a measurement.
{"formula": "Hf2VRh", "space_group": "P4/mmm", "property": "magnetic ground state among collinear orders", "method": {"name": "r²SCAN", "program": "dft", "known_error": "On metals of V to Ni other than oxides and halides in our tests, it told rightly whether a magnet has a net moment or is an antiferromagnet in 82 of 96, made strong magnets' net moments 14% too large on average, and gave moments to 13 of 22 that have no magnetic order. Its competing phases and elements may have used any of our builds. Put on one zero, their energies agreed within 0.13 meV per atom in nine of ten, but about one magnetic run in fifty ended in another state."}, "notes": ["The moments are spins alone, and a site's is that within a sphere whose radius is about 0.4 of its atom's shortest bond.", "The values with spin–orbit coupling rest on a further run, with no atom moved and the spins started along c. All the others leave it out.", "Plain r²SCAN's moments in the antiferromagnetic metals that we tested were about right where the measured ones are large, but 1 to 2 μB too high where those are about 2 μB or less. Plain r²SCAN also gives moments, small or large, to many metals that have no magnetic order."], "caution": "Some of these results are doubtful; see the notes after them.", "structure": {"cell": {"a": 3.306, "c": 6.497}, "sites": [["Hf", "2g", 0, 0, 0.2558], ["V", "1c", 0.5, 0.5, 0], ["Rh", "1d", 0.5, 0.5, 0.5]], "relaxed_in": "r²SCAN", "starting_structure": "a calculated one from the Alexandria database"}, "values": {"magnetic_order": "antiferromagnetic", "kind_of_order_is_decided_in_this_method": true, "net_moment_μB_per_formula_unit": 0.0, "site_moments_μB": {"V": [2.13, -2.13], "Rh": [0.07, -0.07]}, "with_spin_orbit": {"sizes_of_spin_moments_μB": {"V": 2.13}}, "without_it_on_the_same_k_points": {"sizes_of_spin_moments_μB": {"V": 2.13}}, "list_of_orders": [{"order": "the ground state's order (spins opposed in all of the V–V pairs at 3.31 Å and none at 6.44 Å)", "energy_meV_per_magnetic_atom": -51}, {"order": "spins opposed in all of the V–V pairs at 3.31 Å and half at 6.44 Å", "energy_meV_per_magnetic_atom": -51}, {"order": "spins opposed in all of the V–V pairs at 3.31 Å and all at 6.44 Å", "energy_meV_per_magnetic_atom": -47}, {"order": "spins opposed in half of the V–V pairs at 3.31 Å and all at 6.44 Å", "energy_meV_per_magnetic_atom": -16.4}, {"order": "parallel spins", "energy_meV_per_magnetic_atom": 0}]}, "ground_state": {"method": "r²SCAN", "program": "dft", "energy_above_hull_meV_per_atom": 0}, "notes_on_the_results": {"notes": ["By their coarse meshes of k-points, the list's energies can be several meV off.", "Spins are opposed in all of the V–V pairs at 3.31 Å and in none at 4.67 Å. The spins form alternating (110) layers, 2.3 Å apart.", "This is the lowest state found from eight collinear starts. The list's distances and energies, per V, are from rougher runs with fewer k-points, on the structure relaxed from parallel spins. With the two compared states relaxed and with the full k-points, this state lies 78 meV per V below parallel spins. The list leaves out further states, from +0.2 up."]}}